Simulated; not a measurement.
{"formula": "CuGaS2", "space_group": "I-42d", "property": "the optical frequencies, with the atoms that move in each", "method": {"name": "lattice dynamics at Γ, starting from the crystal as relaxed in PBE+D3", "program": "our DFT code", "run_in": "PBE+D3", "as_run": ["Our DFT code calculated the vibrations at Γ by perturbation theory in PBE+D3, for the relaxed crystal."], "in_general": "The harmonic frequencies at the zone centre of the primitive cell are calculated in the ground state's own method and magnetic order, for a metal or an insulator. They leave out the longitudinal shift, anharmonicity and the rest of the zone, so they can't show that a crystal is stable. Against 15 or more crystals' measurements, r²SCAN's and HSE06's highest frequency was typically 2 or 3% off, more if soft. Our DFT code gives the force constants, or VASP the forces on displaced atoms, from which our own scripts take them. The scripts impose the crystal's symmetry and the acoustic sum rule, and find the modes."}, "notes": ["Our DFT code calculated the vibrations at Γ by perturbation theory in PBE+D3, for the relaxed crystal."], "structure": {"cell": {"a": 5.302, "c": 10.506}, "sites": [["Cu", "4a", 0, 0, 0], ["Ga", "4b", 0, 0, 0.5], ["S", "8d", 0.247, 0.25, 0.125]], "relaxed_in": "PBE+D3", "starting_structure": "a measured one from the Crystallography Open Database"}, "values": {"lowest_optical_vibration_at_Γ_in_cm⁻¹": 79, "highest_vibration_at_Γ_without_the_longitudinal_shift_in_cm⁻¹": 359}, "notes_on_the_results": {"notes": ["Optical vibrations at Γ in cm⁻¹, each with the element that has the largest share of its kinetic energy: 79 (×2, 71% Cu), 98 (48% Cu), 107 (70% Cu), 116 (×2, 60% Ga), 174 (×2, 53% Cu), 198 (62% Ga), 265 (72% S), 278 (×2, 76% S), 303 (100% S), 310 (100% S), 329 (×2, 69% S), 342 (100% S), 351 (×2, 81% S), 356 (80% S), 359 (83% S). In a polar crystal these are the transverse frequencies.", "Each element's frequency in cm⁻¹, if one of its atoms moved in every primitive cell, all in step, with the other atoms held, as a root mean square over sites and directions: Cu 141, Ga 201 and S 295. The root mean square of all the frequencies at Γ, with the three acoustic ones as zero, is 242 cm⁻¹."]}, "run_times": {"this_calculation": ["Our DFT code, PBE+D3 DFPT Γ-point phonons with their ground state (8 atoms, 147 k-points): 31 s on 16 vCPUs (Intel Xeon)."]}}